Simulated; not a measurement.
{"formula": "Na3Cr2NpSe6", "space_group": "C2/m", "property": "electric field gradients and quadrupole couplings", "method": {"name": "r²SCAN", "program": "dft", "known_error": "In our tests on 74 crystals, none a known magnet or with a U, 83 quadrupole couplings lay typically 10% from the measured ones, but small ones can be far off, and in four salts with nearly degenerate d orbitals Fe's Mössbauer splittings were mostly 1.6 to 3 times too large."}, "notes": ["The gradients are for atoms at rest. Vzz is the tensor's principal value of largest size. A coupling is the size of eQVzz/h, for the isotope's tabulated quadrupole moment Q (Stone, IAEA, INDC(NDS)-0833, 2021). A site's number counts its element's sites in the structure's order.", "Spin–orbit coupling is left out, which can move the gradients at and beside Np. In our tests it moved some heavy elements' by next to nothing, and Bi's in Bi₂Se₃ by over half.", "The gradients are those of the magnetic state, whose order, uneven filling of the orbitals or slight distortion can give a site a gradient or an asymmetry that the structure's symmetry forbids. Where it makes a site's atoms differ, the largest is given. An NQR line leaves out the hyperfine field of that order, which would split it.", "The remaining notes are on the crystal's structure and ground state.", "A partly filled 5f shell has several states in r²SCAN, and a calculation can end in one that is up to 0.1 eV per atom above the lowest, with another gap and another ranking of the magnetic orders.", "The ground state's moments on neptunium are the spins alone, without the orbital moments that spin–orbit coupling brings. The real moments on neptunium, and their order, may be quite different, or they may vanish.", "r²SCAN puts the filled 5f levels of neptunium too high and the empty ones too low, so the real gap may be much wider than r²SCAN's.", "With spin–orbit coupling a gap in r²SCAN is usually too narrow, so it needn't be nearer the real one than the gap without.", "r²SCAN can choose the wrong magnetic order, or give one to a crystal that really has none."], "caution": "Some of these results are doubtful; see the notes after them.", "structure": {"cell": {"a": 6.742, "b": 11.68, "c": 7.3, "beta": 108.2}, "sites": [["Na", "2a", 0, 0, 0], ["Na", "4g", 0, 0.3407, 0], ["Cr", "4h", 0, 0.1674, 0.5], ["Np", "2d", 0, 0.5, 0.5], ["Se", "4i", 0.2087, 0, 0.7154], ["Se", "8j", 0.2454, 0.1821, 0.2846]], "relaxed_in": "r²SCAN", "starting_structure": "a calculated one from the Alexandria database"}, "values": {"sites": {"Na1": {"Vzz_1e21_V_per_m2": -0.99, "asymmetry": 0.1, "Vzz_axis": "towards a neighbouring Se", "isotope": "23Na", "quadrupole_coupling_size_MHz": 2.49, "highest_NQR_line_MHz": 1.25}, "Na2": {"Vzz_1e21_V_per_m2": -0.56, "asymmetry": 0.93, "Vzz_axis": "at 40° to its shortest bond (to Se)", "isotope": "23Na", "quadrupole_coupling_size_MHz": 1.4, "highest_NQR_line_MHz": 0.792}, "Cr": {"Vzz_1e21_V_per_m2": -0.54, "asymmetry": 0.1, "isotope": "53Cr", "quadrupole_coupling_size_MHz": 1.95, "highest_NQR_line_MHz": 0.978}, "Np": {"Vzz_1e21_V_per_m2": null}, "Se1": {"Vzz_1e21_V_per_m2": -13.7, "asymmetry": 0.18}, "Se2": {"Vzz_1e21_V_per_m2": -14.1, "asymmetry": 0.21}}}, "ground_state": {"method": "r²SCAN", "program": "dft", "energy_above_hull_meV_per_atom": 35, "magnetic_order": "ferromagnetic"}, "notes_on_the_results": {"notes": ["In 10²¹ V/m², Vzz comes out as +8.07 (asymmetry 0.14) at Np. That isn't given as a value, since the f shell may be partly filled, and this calculation can't be relied on for which of its orbitals are filled.", "Where the asymmetry is near 1, Vzz's sign and axis say little."]}, "run_times": {"this_property": ["r²SCAN single point with electric field gradients (12 atoms, 180 k-points, spin-polarised): 90 s on 16 vCPUs (Intel Xeon)."]}}